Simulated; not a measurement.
{"formula": "CsCdZnF6", "space_group": "Imma", "property": "lattice thermal conductivity", "of": {"temperature_K": 300}, "method": {"name": "harmonic phonons by finite displacements in r²SCAN", "program": "Our DFT code for the forces and phonopy 4.13 for the interpolation, with our own scripts for the force constants and sums", "known_error": "In our tests of r²SCAN, 11 of 136 crystals with a measured structure had an imaginary mode, and in 7 crystals whose lowest mode was at 20i to 73i cm⁻¹, VASP's lay within 9 cm⁻¹ of it."}, "notes": ["The electrons are smeared by 0.15 eV, which weakens any anomaly that comes from the Fermi surface.", "The k-points can move a metal's low modes far: in our tests a denser mesh raised one by half in one metal, and made a large imaginary one real in another.", "The spectrum is that of this magnetic state, and weak moments that the real metal lacks could hide an instability.", "Wavevectors q are in the reciprocal axes of the conventional cell.", "The remaining notes are on the crystal's structure and ground state.", "Without a U, r²SCAN can turn an insulating oxide or halide with moments into a metal.", "r²SCAN can give a metal moments that are too large, or that the real one lacks, and can choose the wrong order."], "caution": "Some of these results are doubtful; see the notes after them.", "values": {"conductivity_W_per_m_K": null}, "structure": {"cell": {"a": 7.63, "b": 7.676, "c": 10.411}, "sites": [["Cs", "4e", 0, 0.25, 0.601], ["Cd", "4a", 0, 0, 0], ["Zn", "4c", 0.25, 0.25, 0.25], ["F", "4e", 0, 0.25, 0.2834], ["F", "4e", 0, 0.25, 0.9033], ["F", "16j", 0.2257, 0.0721, 0.1205]], "relaxed_in": "r²SCAN", "starting_structure": "a calculated one from the Alexandria database"}, "ground_state": {"method": "r²SCAN", "program": "our DFT code", "energy_above_hull_meV_per_atom": 22, "magnetic_order": "ferromagnetic"}, "notes_on_the_results": {"notes": ["No conductivity was calculated, since the Boltzmann equation needs every phonon to be real.", "There are imaginary modes at 3 of the 5 wavevectors that were calculated. The lowest calculated mode is 39i cm⁻¹ at the zone-boundary point q = (0, 0, 1). It has 75% of its kinetic energy on F and 25% on Cd. F moves furthest. So in r²SCAN the crystal would distort at 0 K, but that functional can invent such a mode in a magnetic metal. In our test it gave a stable ferromagnet (hcp Co) a mode of about 250i cm⁻¹ in two codes, where PBEsol has a real one at 266 cm⁻¹."]}, "run_times": {"this_property": ["Our DFT code, r²SCAN single point, 121 runs (spin-polarised): from 16 s (18 atoms, 128 k-points) to 8.8 min (36 atoms, 192 k-points) on 16 vCPUs, summing to 5.5 h.", "phonopy, phonon spectrum and thermal properties from given force constants (18 atoms): 2 s on 4 vCPUs (AMD EPYC).", "phonopy, phonon density of states from given force constants (18 atoms): 2 s on 4 vCPUs (AMD EPYC).", "Together these used 89 vCPU-hours."]}}